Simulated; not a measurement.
{"material": "amorphous Zr₀.₇La₀.₃O₁.₁₃N₀.₄₈ on monolayer MoS₂", "family": "amorphous insulators on monolayer channels", "design": {"channel": "MoS2", "host": "Zr", "guest": "La", "share": 0.3, "nitrogen": 0.3}, "what": "one periodic stack of amorphous Zr₀.₇La₀.₃O₁.₁₃N₀.₄₈ and monolayer MoS₂, with two interfaces", "formula": "La12Mo12Zr28H8N20O48S24", "method": "A stack is periodic, with one perfect trigonal prismatic sheet of 12 formula units between the two faces of a film of the insulator. The film was melted and quenched alone by the learned potential PET-MAD, with every mass set to 25 u, and four hydrogens on each face, which extra anions balance (two H₂O in an oxide). Restraints kept it within 21 Å, the anions apart, and each hydrogen on an anion near its face. That potential, with D3's dispersion, laid the sheet on the film and set the stack's height. Then r²SCAN+rVV10 relaxed its atoms for up to about eight steps at Γ, and r²SCAN at one other k-point lined up the sheet and the film's middle by the potentials at their atoms. The insulator's edges are medians over 6 cells of the glass alone, which PET-MAD quenched and r²SCAN relaxed. They are from PBE0 with 1/ε∞ of exact exchange, in one snapshot of PET-MAD's zero-point and 300 K vibrations. The sheet is cut from the 2H crystal, as r²SCAN+rVV10 relaxes that. Its edges are the free sheet's in HSE06, each moved as spin–orbit coupling moves r²SCAN's. The code is our DFT code, but for the crystal, the spin–orbit shifts and the glass's ε∞, which are VASP's.", "check_against_measurements": {"summary": "This method failed its check, against 20 barriers for holes by photoemission on MoS₂ and WS₂ of one or more layers. A change of insulator was 1.31 eV off (root mean square), where 0.5 was allowed and predicting no change gives 1.28. The values were 1.0 eV off, and the worst, one each of TiO₂ and ZnO, 2.5 eV. Three changes of channel on silica were 0.95 eV off, against 0.57. Six conduction edges by internal photoemission were from 0.4 eV too low to 1.4 eV too high. These figures are from before hydrogen was tethered to the anions in the melt. The channel's gap, which the barrier for electrons subtracts, is unchecked, as are the density, the permittivity and the bonds.", "properties": {}}, "caveats": ["The barriers rest on the dipoles of the film's faces, which the potential and the assumed amount of hydrogen set, and the standard errors leave that out. The potential feels no long-range field, and nothing keeps a film unpolarised. So a stack's barriers are for the film's middle, between faces whose own can differ by 2 eV. An insulator that is grown on a sheet may meet it quite differently, and its screening of the sheet's gap isn't included.", "A stack has a gap if r²SCAN gives it over 0.3 eV at its one k-point. The others are averaged in, and the mean is unsound if they are the majority.", "By our own rule, a cell is partly crystallised if its cations' strongest Bragg peak is over half a perfect crystal's. Glassy ones have 0.15 to 0.4 of it, and some lie between.", "The hybrid's gaps of these glasses can miss those of real films by about 2 eV either way. Silica's is 9.9 eV against a measured 8.9 (Afanas'ev and Stesmans, 2000).", "The quick quench leaves defects in some films, such as molecules of water, or silicon with under four anions."], "against_photoemission": "This very pair wasn't compared. In the check's ZrO₂ on monolayer MoS₂, the barrier for holes is 1.51 eV below one group's measured value. In the check's ZrO₂ on multilayer MoS₂, the barrier for holes is 0.23 eV above one group's measured value. Those two groups' measurements conflict by about 1.7 eV, once the calculated change with thickness is allowed for. Nitrogen moves the valence edge, and this design may miss by another amount.", "this_stack": {"electron_barrier_ev": 2.306, "hole_barrier_ev": -0.513, "r2scan_gap_at_one_k_point_ev": 0.894}, "mean_of_all_stacks": {"electron_barrier_ev": 2.581, "hole_barrier_ev": -0.789, "percent_with_a_gap": 93.75}, "partly_crystallised": false, "strongest_bragg_peak_of_the_cations": 0.242, "closest_pair_across_without_hydrogen": {"atoms": "S–O", "angstrom": 2.78}, "hydrogens_on_no_anion": 0, "oxygens_with_two_or_more_hydrogens": 0, "quench_ps": 14.7, "structure_from_learned_potential": {"lattice_angstrom": [[11.0, 0.0, 0.0], [-5.5, 9.526, 0.0], [0.0, 0.0, 24.077]], "sites_fractional": [["Mo", 0.1684, 0.6805, 0.0658], ["S", 0.835, 0.3481, 0.001], ["S", 0.8351, 0.3474, 0.1304], ["Mo", 0.3352, 0.015, 0.064], ["S", 0.0017, 0.6781, 0.0004], ["S", 0.0031, 0.6833, 0.1302], ["Mo", 0.1679, 0.1812, 0.0638], ["S", 0.8308, 0.8468, 0.0012], ["S", 0.8379, 0.8495, 0.1295], ["Mo", 0.3334, 0.5134, 0.0661], ["S", 1.0, 0.181, 0.0005], ["S", 0.002, 0.1815, 0.1293], ["Mo", 0.5008, 0.848, 0.0662], ["S", 0.1684, 0.5137, 0.0011], ["S", 0.1671, 0.514, 0.1306], ["Mo", 0.5017, 0.3476, 0.0654], ["S", 0.1677, 0.014, 0.9987], ["S", 0.1635, 0.0112, 0.1259], ["Mo", 0.6675, 0.6818, 0.0667], ["S", 0.3362, 0.3496, 0.0004], ["S", 0.3333, 0.3459, 0.1298], ["Mo", 0.8337, 0.0143, 0.0655], ["S", 0.5003, 0.6807, 0.0018], ["S", 0.4998, 0.6811, 0.1313], ["Mo", 0.6689, 0.1812, 0.0652], ["S", 0.3353, 0.8467, 0.0008], ["S", 0.3339, 0.8509, 0.1295], ["Mo", 0.8365, 0.5145, 0.0664], ["S", 0.5032, 0.1821, 0.0002], ["S", 0.5032, 0.1812, 0.1287], ["Mo", 0.9996, 0.8453, 0.0633], ["S", 0.6707, 0.5174, 0.0031], ["S", 0.6685, 0.5143, 0.1306], ["Mo", 0.0012, 0.3481, 0.0655], ["S", 0.6667, 0.0133, 0.0013], ["S", 0.668, 0.0147, 0.1309], ["O", 0.5087, 0.8685, 0.6863], ["La", 0.4255, 0.284, 0.8224], ["O", 0.5278, 0.2174, 0.3923], ["N", 0.9595, 0.0581, 0.3406], ["O", 0.106, 0.1481, 0.5111], ["Zr", 0.1285, 0.2668, 0.3586], ["O", 0.5633, 0.37, 0.8905], ["O", 0.5686, 0.6717, 0.7429], ["Zr", 0.9509, 0.0766, 0.5769], ["Zr", 0.4896, 0.008, 0.3944], ["O", 0.9868, 0.1983, 0.6488], ["N", 0.2925, 0.7455, 0.2561], ["Zr", 0.1143, 0.9634, 0.4987], ["O", 0.8049, 0.7265, 0.6763], ["Zr", 0.249, 0.9067, 0.2621], ["Zr", 0.3116, 0.7054, 0.6422], ["O", 0.3201, 0.7567, 0.3892], ["O", 0.3246, 0.0314, 0.8239], ["O", 0.507, 0.8994, 0.4714], ["N", 0.085, 0.024, 0.6296], ["O", 0.9383, 0.4471, 0.7204], ["O", 0.0543, 0.8611, 0.2807], ["La", 0.796, 0.6892, 0.7853], ["O", 0.747, 0.8128, 0.4086], ["N", 0.695, 0.5427, 0.4179], ["Zr", 0.9931, 0.5396, 0.535], ["O", 0.0814, 0.4117, 0.328], ["La", 0.0329, 0.0476, 0.2488], ["Zr", 0.8102, 0.0211, 0.3989], ["N", 0.3359, 0.3461, 0.3964], ["Zr", 0.6063, 0.8497, 0.5411], ["O", 0.9587, 0.8348, 0.8828], ["O", 0.3064, 0.964, 0.4441], ["O", 0.8322, 0.5947, 0.5421], ["O", 0.5951, 0.96, 0.8041], ["O", 0.144, 0.5573, 0.5919], ["O", 0.3124, 0.3423, 0.609], ["La", 0.8916, 0.3995, 0.3938], ["O", 0.3181, 0.7312, 0.7821], ["O", 0.4152, 0.629, 0.3222], ["O", 0.6793, 0.1683, 0.7123], ["Zr", 0.5131, 0.364, 0.4359], ["O", 0.4086, 0.0474, 0.6559], ["La", 0.3931, 0.457, 0.7028], ["O", 0.6082, 0.9307, 0.3522], ["N", 0.1824, 0.756, 0.6855], ["La", 0.4782, 0.6667, 0.4181], ["Zr", 0.1163, 0.9472, 0.8314], ["O", 0.9322, 0.8774, 0.5389], ["O", 0.0458, 0.6444, 0.3576], ["N", 0.3065, 0.0941, 0.2297], ["Zr", 0.0167, 0.3948, 0.6472], ["La", 0.4256, 0.2592, 0.3055], ["N", 0.078, 0.5341, 0.4599], ["O", 0.0254, 0.9377, 0.7605], ["O", 0.0482, 0.7289, 0.8001], ["N", 0.8892, 0.1838, 0.8475], ["Zr", 0.5876, 0.0417, 0.6331], ["N", 0.4363, 0.8554, 0.5813], ["O", 0.3008, 0.0787, 0.5474], ["Zr", 0.1181, 0.6246, 0.7562], ["O", 0.802, 0.3774, 0.4897], ["Zr", 0.3195, 0.162, 0.6289], ["Zr", 0.1155, 0.3364, 0.4894], ["N", 0.8496, 0.421, 0.617], ["Zr", 0.3864, 0.9577, 0.5257], ["N", 0.1422, 0.7854, 0.5244], ["La", 0.8612, 0.7324, 0.3418], ["O", 0.6756, 0.7109, 0.8493], ["O", 0.764, 0.819, 0.2617], ["N", 0.6028, 0.6787, 0.5079], ["N", 0.6603, 0.4977, 0.2886], ["O", 0.1086, 0.4908, 0.8346], ["N", 0.4944, 0.6464, 0.6233], ["O", 0.0004, 0.8169, 0.4344], ["N", 0.6008, 0.1411, 0.5527], ["O", 0.3275, 0.4322, 0.8048], ["N", 0.7334, 0.9639, 0.6078], ["Zr", 0.444, 0.5045, 0.5585], ["N", 0.9808, 0.2438, 0.4249], ["Zr", 0.1044, 0.2951, 0.826], ["Zr", 0.6717, 0.3662, 0.5684], ["O", 0.1676, 0.1544, 0.8469], ["Zr", 0.2204, 0.6209, 0.3221], ["O", 0.7919, 0.004, 0.4954], ["N", 0.5597, 0.3344, 0.6394], ["O", 0.2121, 0.5148, 0.6913], ["O", 0.3857, 0.009, 0.3234], ["O", 0.2698, 0.2007, 0.711], ["N", 0.9646, 0.2832, 0.5486], ["O", 0.2114, 0.2462, 0.2859], ["Zr", 0.7726, 0.1816, 0.5028], ["La", 0.4807, 0.699, 0.8306], ["La", 0.3997, 0.9514, 0.7504], ["O", 0.7061, 0.14, 0.4184], ["O", 0.6422, 0.4334, 0.7574], ["Zr", 0.6628, 0.7956, 0.6745], ["Zr", 0.7756, 0.0955, 0.7744], ["O", 0.3181, 0.5035, 0.4992], ["La", 0.9985, 0.7737, 0.6263], ["Zr", 0.0483, 0.0874, 0.7062], ["Zr", 0.7202, 0.3711, 0.6961], ["O", 0.8145, 0.9708, 0.7267], ["Zr", 0.7853, 0.6954, 0.4793], ["O", 0.5206, 0.3842, 0.5202], ["O", 0.0293, 0.2382, 0.7526], ["La", 0.536, 0.8155, 0.2671], ["Zr", 0.1489, 0.7392, 0.4337], ["H", 0.603, 0.5475, 0.2941], ["H", 0.6805, 0.5083, 0.2468], ["H", 0.7603, 0.7626, 0.2301], ["H", 0.3308, 0.162, 0.1976], ["H", 0.6244, 0.423, 0.9204], ["H", 0.8898, 0.8353, 0.9072], ["H", 0.0274, 0.4758, 0.8555], ["H", 0.8397, 0.1576, 0.8848]]}, "structure_after_r2scan": {"lattice_angstrom": [[11.0, 0.0, 0.0], [-5.5, 9.526, 0.0], [0.0, 0.0, 24.077]], "sites_fractional": [["Mo", 0.143, 0.7163, 0.0553], ["S", 0.8094, 0.3838, 0.9895], ["S", 0.809, 0.3827, 0.1197], ["Mo", 0.3093, 0.0493, 0.0551], ["S", 0.976, 0.7151, 0.99], ["S", 0.9758, 0.7167, 0.1199], ["Mo", 0.1427, 0.2166, 0.0538], ["S", 0.8085, 0.8828, 0.9896], ["S", 0.811, 0.8848, 0.1198], ["Mo", 0.309, 0.5496, 0.055], ["S", 0.9762, 0.2174, 0.9897], ["S", 0.9769, 0.2163, 0.1195], ["Mo", 0.4754, 0.8833, 0.0551], ["S", 0.1428, 0.5502, 0.9901], ["S", 0.1427, 0.5493, 0.1202], ["Mo", 0.4764, 0.3834, 0.0543], ["S", 0.1425, 0.0485, 0.9893], ["S", 0.1406, 0.0496, 0.1183], ["Mo", 0.6434, 0.7175, 0.0556], ["S", 0.3101, 0.3839, 0.9891], ["S", 0.309, 0.382, 0.1192], ["Mo", 0.8097, 0.05, 0.0546], ["S", 0.4764, 0.7168, 0.9902], ["S", 0.4757, 0.7166, 0.1204], ["Mo", 0.6429, 0.2168, 0.0542], ["S", 0.3089, 0.8828, 0.9899], ["S", 0.3089, 0.8835, 0.1201], ["Mo", 0.8092, 0.5495, 0.055], ["S", 0.4747, 0.2153, 0.9897], ["S", 0.478, 0.2182, 0.1188], ["Mo", 0.9751, 0.8823, 0.0541], ["S", 0.6433, 0.5519, 0.9909], ["S", 0.6425, 0.5495, 0.1201], ["Mo", 0.9761, 0.3837, 0.055], ["S", 0.6422, 0.0492, 0.9897], ["S", 0.643, 0.0502, 0.1197], ["O", 0.5197, 0.8564, 0.6929], ["La", 0.438, 0.2817, 0.8307], ["O", 0.5347, 0.2084, 0.3949], ["N", 0.9605, 0.0453, 0.3415], ["O", 0.1156, 0.1373, 0.5131], ["Zr", 0.1325, 0.2532, 0.3598], ["O", 0.6018, 0.3807, 0.8968], ["O", 0.5876, 0.6681, 0.7483], ["Zr", 0.9593, 0.069, 0.5798], ["Zr", 0.4948, 0.9986, 0.3994], ["O", 0.997, 0.1913, 0.6509], ["N", 0.2922, 0.731, 0.2572], ["Zr", 0.1235, 0.9554, 0.5023], ["O", 0.8152, 0.713, 0.6806], ["Zr", 0.2518, 0.8915, 0.2694], ["Zr", 0.3262, 0.6961, 0.6503], ["O", 0.3242, 0.7474, 0.391], ["O", 0.3339, 0.0311, 0.8296], ["O", 0.5091, 0.8797, 0.4769], ["N", 0.0947, 0.0167, 0.6332], ["O", 0.9454, 0.4494, 0.7272], ["O", 0.0573, 0.8478, 0.288], ["La", 0.8075, 0.6763, 0.7851], ["O", 0.7562, 0.8005, 0.4132], ["N", 0.7142, 0.5326, 0.4211], ["Zr", 0.0031, 0.5218, 0.5403], ["O", 0.0864, 0.3986, 0.3298], ["La", 0.0336, 0.0274, 0.2521], ["Zr", 0.8167, 0.0084, 0.4028], ["N", 0.3428, 0.3319, 0.3959], ["Zr", 0.614, 0.8365, 0.5466], ["O", 0.9504, 0.8539, 0.8831], ["O", 0.3133, 0.9536, 0.4472], ["O", 0.8465, 0.5827, 0.5473], ["O", 0.6113, 0.9496, 0.8093], ["O", 0.1475, 0.5497, 0.602], ["O", 0.3233, 0.3324, 0.6125], ["La", 0.8961, 0.3872, 0.3984], ["O", 0.3247, 0.7276, 0.7955], ["O", 0.4172, 0.6172, 0.3251], ["O", 0.6893, 0.1606, 0.7174], ["Zr", 0.5246, 0.3576, 0.4377], ["O", 0.4209, 0.0425, 0.6632], ["La", 0.4161, 0.4489, 0.7056], ["O", 0.612, 0.913, 0.3592], ["N", 0.1999, 0.7517, 0.6946], ["La", 0.4861, 0.662, 0.4226], ["Zr", 0.1216, 0.9431, 0.835], ["O", 0.9437, 0.8663, 0.5432], ["O", 0.0489, 0.6286, 0.3607], ["N", 0.2914, 0.0614, 0.2271], ["Zr", 0.0272, 0.3878, 0.658], ["La", 0.4255, 0.2452, 0.3089], ["N", 0.0843, 0.5194, 0.4633], ["O", 0.0441, 0.9314, 0.7618], ["O", 0.05, 0.7198, 0.8085], ["N", 0.9027, 0.177, 0.8496], ["Zr", 0.5952, 0.0331, 0.637], ["N", 0.4473, 0.8467, 0.5885], ["O", 0.3055, 0.0597, 0.5531], ["Zr", 0.1293, 0.6217, 0.7652], ["O", 0.8085, 0.3649, 0.4943], ["Zr", 0.3292, 0.152, 0.6329], ["Zr", 0.1245, 0.3259, 0.4903], ["N", 0.8552, 0.4022, 0.6232], ["Zr", 0.3807, 0.93, 0.5307], ["N", 0.1557, 0.7686, 0.5276], ["La", 0.8587, 0.7114, 0.3468], ["O", 0.6824, 0.6649, 0.8589], ["O", 0.7623, 0.7999, 0.2607], ["N", 0.6127, 0.6666, 0.5114], ["N", 0.6535, 0.472, 0.2837], ["O", 0.1112, 0.4801, 0.8402], ["N", 0.5085, 0.6382, 0.6269], ["O", 0.0092, 0.8052, 0.4389], ["N", 0.6125, 0.1302, 0.5586], ["O", 0.3416, 0.4282, 0.8108], ["N", 0.7436, 0.9526, 0.6131], ["Zr", 0.4541, 0.4921, 0.5616], ["N", 0.9852, 0.2279, 0.4269], ["Zr", 0.117, 0.2913, 0.8269], ["Zr", 0.6812, 0.3552, 0.5721], ["O", 0.1785, 0.1529, 0.8508], ["Zr", 0.2217, 0.6064, 0.3247], ["O", 0.7988, 0.9915, 0.5012], ["N", 0.5689, 0.3316, 0.6429], ["O", 0.2271, 0.5085, 0.7003], ["O", 0.4082, 0.0018, 0.3236], ["O", 0.28, 0.1944, 0.715], ["N", 0.976, 0.2758, 0.5495], ["O", 0.2127, 0.2306, 0.2862], ["Zr", 0.7789, 0.1699, 0.5064], ["La", 0.4982, 0.692, 0.8326], ["La", 0.4131, 0.946, 0.7566], ["O", 0.7097, 0.1256, 0.4227], ["O", 0.6398, 0.4224, 0.7609], ["Zr", 0.6773, 0.79, 0.6774], ["Zr", 0.788, 0.0879, 0.777], ["O", 0.3281, 0.4929, 0.5025], ["La", 0.0145, 0.7654, 0.6316], ["Zr", 0.0597, 0.0824, 0.709], ["Zr", 0.7265, 0.3618, 0.6998], ["O", 0.8295, 0.9618, 0.7315], ["Zr", 0.7965, 0.6842, 0.4846], ["O", 0.5283, 0.3696, 0.5222], ["O", 0.0359, 0.2366, 0.7534], ["La", 0.5393, 0.8075, 0.2744], ["Zr", 0.154, 0.7255, 0.4371], ["H", 0.6099, 0.5309, 0.2712], ["H", 0.7025, 0.467, 0.2482], ["H", 0.7558, 0.7368, 0.2313], ["H", 0.333, 0.1333, 0.1961], ["H", 0.6485, 0.4827, 0.8948], ["H", 0.8498, 0.7842, 0.8872], ["H", 0.0218, 0.4521, 0.8575], ["H", 0.8478, 0.1407, 0.8855]]}, "definitions": "The barrier for holes is the channel's valence edge less the insulator's, and that for electrons is the insulator's conduction edge less the channel's. By our own rule, the glass's valence edge passes over one filled level for every 20 anions, which in oxides usually puts it 0.2 to 0.7 eV under the highest, and with nitrogen can put it further. Its conduction edge passes over up to as many empty levels that are spread over fewer than ten atoms.", "run_times": ["r²SCAN and HSE06 on the channel in our DFT code, 2 runs (3 to 12 atoms): 8 to 30 s each on 16 vCPUs (AMD EPYC, Intel Xeon).", "melt, quench and vibrations of the glass with PET-MAD, 6 runs (97 atoms): 1,765 to 2,330 s each on 4 vCPUs (AMD EPYC).", "r²SCAN relaxation of the glass in our DFT code, 6 runs (97 atoms): 179 to 598 s each on 16 vCPUs (AMD EPYC).", "levels of the glass in our DFT code, once with HSE06 and twice with dielectric-dependent PBE0, 6 runs (97 atoms): 242 to 508 s each on 16 vCPUs (AMD EPYC, Intel Xeon).", "melt and quench of the film with PET-MAD, 16 runs (116 atoms): 1,036 to 2,234 s each on 4 vCPUs (AMD EPYC, Intel Xeon).", "relaxation of the sheet on the film with PET-MAD and D3, 16 runs (152 atoms): 264 to 747 s each on 4 vCPUs (AMD EPYC, Intel Xeon).", "r²SCAN+rVV10 relaxation of the stack in our DFT code, 16 runs (152 atoms): 82 to 581 s each on 16 vCPUs (AMD EPYC, Intel Xeon)."]}